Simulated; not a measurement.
{"formula": "MnPt5", "space_group": "P4/mmm", "property": "relaxed structure and formation energy", "method": {"name": "r²SCAN", "program": "dft", "known_error": "On magnetic metals in our tests, it missed measured formation enthalpies by 0.08 eV per atom and volumes by 2% on average. Its competing phases and elements may have used any of our builds. Put on one zero, their energies agreed within 0.13 meV per atom in nine of ten, but about one magnetic run in fifty ended in another state."}, "notes": ["A learned potential took the relaxation's first steps, and DFT finished it. No distortion of lower symmetry was looked for, except any that an order of spins or orbitals brings, so the crystal may be unstable against one.", "The values with spin–orbit coupling rest on a further run, with no atom moved and the spins started along c. All the others leave it out.", "The hull is built from a list of measured and predicted phases of these elements, in the same method. Most of those were relaxed by a learned potential and then loosely by DFT, which in a few left the potential's cell as it was.", "In our tests the cohesive energies of 22 transition metals missed by 0.4 eV per atom on average, and a compound carries its elements' errors in proportion.", "The states at the Fermi level are averaged over about 0.1 eV.", "A label such as Pt1 counts that element's sites, in the structure's order.", "The formation energy is relative to antiferromagnetic δ-Mn (lower in r²SCAN than its usual form) and fcc Pt.", "r²SCAN can give a metal moments that are too large, or that the real one lacks, and can choose the wrong order."], "structure": {"cell": {"a": 2.768, "c": 11.787}, "sites": [["Mn", "1a", 0, 0, 0], ["Pt", "1d", 0.5, 0.5, 0.5], ["Pt", "2g", 0, 0, 0.331], ["Pt", "2h", 0.5, 0.5, 0.157]], "relaxed_in": "r²SCAN", "before_relaxation": {"source": "a calculated one from the Alexandria database", "space_group": "P4/mmm", "cell": {"a": 2.792, "c": 11.836}, "sites": [["Mn", "1a", 0, 0, 0], ["Pt", "1d", 0.5, 0.5, 0.5], ["Pt", "2g", 0, 0, 0.3301], ["Pt", "2h", 0.5, 0.5, 0.1553]]}}, "values": {"formation_energy_eV_per_atom": -0.267, "energy_above_hull_meV_per_atom": 89, "cohesive_energy_eV_per_atom": 5.54, "band_gap_eV": 0.0, "states_at_fermi_level_per_eV_per_atom": 1.13, "unenhanced_sommerfeld_coefficient_mJ_per_K2_per_mol_of_atoms": 2.66, "density_g_per_cm3": 18.94, "volume_Å3_per_atom": 15.05, "magnetic_order": "antiferromagnetic", "kind_of_order_is_decided_in_this_method": true, "net_moment_μB_per_formula_unit": 0.0, "formation_energy_with_spin_orbit_eV_per_atom": -0.259, "band_gap_with_spin_orbit_eV": 0.0, "states_at_fermi_level_with_spin_orbit_per_eV_per_atom": 1.09, "dimensions_of_bonding": 3, "is_polar": false, "nearest_neighbours_Å": {"Mn–Pt": 2.69, "Pt–Pt": 2.77}, "neighbours": {"Mn": "8 Pt at 2.69 Å and 4 Mn at 2.77 Å [cuboctahedron]", "Pt1": "12 Pt (4 at 2.77 and 8 at 2.79 Å) [cuboctahedron]", "Pt2": "12 Pt (4 at 2.77, 4 at 2.79 and 4 at 2.83 Å) [cuboctahedron]", "Pt3": "4 Mn at 2.69 Å and 8 Pt (4 at 2.77 and 4 at 2.83 Å) [cuboctahedron]"}, "lowest_mixture_of_other_formulas": [{"formula": "MnPt7", "space_group": "Fm-3m", "share_of_atoms": 0.667, "formation_energy_eV_per_atom": -0.272, "structure_is_from": "OQMD"}, {"formula": "MnPt3", "space_group": "Pm-3m", "share_of_atoms": 0.333, "formation_energy_eV_per_atom": -0.515, "structure_is_from": "the Materials Project"}], "energy_above_that_mixture_meV_per_atom": 86}, "notes_on_the_results": {"notes": ["The crystal lies 89 meV per atom above another structure of this formula, one from Alexandria in space group Cmmm. That structure has a formation energy of −0.357 eV per atom and 15.1 Å³ per atom, and is listed with 6 atoms in its primitive cell. On its own mesh of k-points, that structure's gap is zero in r²SCAN."]}, "run_times": {"relaxation_and_ground_state": ["The learned potential PET-OMat, first guess at the structure, which DFT may not use (6 atoms): 8 s on 4 vCPUs (Intel Xeon).", "r²SCAN single point, 11 runs (spin-polarised): from 9 s (6 atoms, 324 k-points, light settings) to 40 s (12 atoms, 200 k-points, light settings) on 4 vCPUs (Intel Xeon), summing to 3.0 min.", "r²SCAN single point, 4 runs (spin-polarised): from 15 s (12 atoms, 486 k-points) to 44 s (24 atoms, 128 k-points, light settings) on 16 vCPUs (Intel Xeon), summing to 1.9 min.", "r²SCAN relaxation (6 atoms, 392 k-points, spin-polarised, 6 steps): 18 s on 4 vCPUs (Intel Xeon).", "r²SCAN relaxation, 2 runs (spin-polarised, 4 steps): 13 s (12 atoms, 196 k-points) and 14 s (6 atoms, 972 k-points) on 16 vCPUs (Intel Xeon).", "r²SCAN single point (6 atoms, 324 k-points, spin-polarised, light settings): 14 s on 4 vCPUs (Intel Xeon).", "r²SCAN single point with band energies (12 atoms, 486 k-points, bands at 126 k-points, spin-polarised): 18 s on 16 vCPUs (Intel Xeon).", "r²SCAN single point with density of states (12 atoms, 128 k-points, 1,024-point k-mesh for the density of states, spin-polarised): 34 s on 16 vCPUs (Intel Xeon).", "r²SCAN+SOC single point with density of states (12 atoms, 128 k-points, 1,024-point k-mesh for the density of states): 59 s on 16 vCPUs (Intel Xeon).", "Together these used 81 vCPU-minutes."]}}